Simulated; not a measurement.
{"formula": "La2In", "space_group": "P-6m2", "property": "electric field gradients and quadrupole couplings", "method": {"name": "r²SCAN", "program": "dft", "known_error": "In our tests on 74 crystals, none a known magnet or with a U, 83 quadrupole couplings lay typically 10% from the measured ones, but small ones can be far off, and in four salts with nearly degenerate d orbitals Fe's Mössbauer splittings were mostly 1.6 to 3 times too large."}, "notes": ["The gradients are for atoms at rest. Vzz is the tensor's principal value of largest size. A coupling is the size of eQVzz/h, for the isotope's tabulated quadrupole moment Q (Stone, IAEA, INDC(NDS)-0833, 2021). A site's number counts its element's sites in the structure's order.", "Spin–orbit coupling is left out, which can move the gradients at and beside In. In our tests it moved some heavy elements' by next to nothing, and Bi's in Bi₂Se₃ by over half.", "The gradients are those of the magnetic state, whose order, uneven filling of the orbitals or slight distortion can give a site a gradient or an asymmetry that the structure's symmetry forbids. Where it makes a site's atoms differ, the largest is given. An NQR line leaves out the hyperfine field of that order, which would split it."], "caution": "Some of these results are doubtful; see the notes after them.", "values": {"sites": {"La1": {"Vzz_1e21_V_per_m2": 0.16, "asymmetry": 0.0, "isotope": "139La", "quadrupole_coupling_size_MHz": 0.801, "highest_NQR_line_MHz": 0.172}, "La2": {"Vzz_1e21_V_per_m2": -7.24, "asymmetry": 0.0, "isotope": "139La", "quadrupole_coupling_size_MHz": 36.0, "highest_NQR_line_MHz": 7.72}, "La3": {"Vzz_1e21_V_per_m2": 7.38, "asymmetry": 0.0, "isotope": "139La", "quadrupole_coupling_size_MHz": 36.7, "highest_NQR_line_MHz": 7.87}, "In1": {"Vzz_1e21_V_per_m2": -1.48, "asymmetry": 0.0, "Vzz_axis": "along c (towards a neighbouring La)", "isotope": "115In", "quadrupole_coupling_size_MHz": 27.6, "highest_NQR_line_MHz": 4.59}, "In2": {"Vzz_1e21_V_per_m2": 3.26, "asymmetry": 0.0, "Vzz_axis": "along c (towards a neighbouring La)", "isotope": "115In", "quadrupole_coupling_size_MHz": 60.9, "highest_NQR_line_MHz": 10.1}}}, "structure": {"cell": {"a": 5.703, "c": 7.085}, "sites": [["La", "1a", 0, 0, 0], ["La", "1d", "1/3", "2/3", 0.5], ["La", "2i", "2/3", "1/3", 0.228], ["In", "1b", 0, 0, 0.5], ["In", "1c", "1/3", "2/3", 0]], "relaxed_in": "r²SCAN", "starting_structure": "a calculated one from the Materials Project"}, "ground_state": {"method": "r²SCAN", "program": "dft", "energy_above_hull_meV_per_atom": 7, "magnetic_order": "antiferromagnetic"}, "notes_on_the_results": {"notes": ["By Löwdin's projections, In1's p orbital along the axis of Vzz holds 0.84 electrons, and the two across it 0.81 each on average; In2's p orbital along the axis of Vzz holds 0.81 electrons, and the two across it 0.80 each on average. These counts move charge from anions to cations, so they compare only between sites with like neighbours, and to about 0.03 electron. So small an imbalance says little about the gradient.", "At La1, La2 and La3, a coarser mesh of k-points may change the gradient by up to a quarter, or by 0.04 × 10²¹ V/m² where it is small.", "The remaining notes are on the crystal's structure and ground state.", "The crystal's relaxation began in space group P6_3/mmc with 6 atoms in the primitive cell, and didn't keep that symmetry.", "Only some starts reach its moments, and DFT often gives such a metal moments that the real one lacks, so this one's may not be real."]}, "run_times": {"this_property": ["r²SCAN single point with electric field gradients, 2 runs (12 atoms, spin-polarised): 27 s (324 k-points) and 50 s (605 k-points) on 16 vCPUs (AMD EPYC).", "r²SCAN single point (12 atoms, 324 k-points, spin-polarised): 39 s on 16 vCPUs (AMD EPYC).", "Together these used 31 vCPU-minutes."]}}